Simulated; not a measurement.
{"property": "capture of carriers at a defect's level", "host": "Hf₀.₅Zr₀.₅O₂ in hafnia's polar orthorhombic form, with Hf and Zr in alternate (001) planes", "formula": "HfZrO4", "space_group": "Pc", "defect": "F on a site of O", "symbol": "F_O", "level": "(0/-1)", "lies_on": "site 1 of O's 4 kinds (1 Hf and 2 Zr at a mean 2.11 Å in the crystal)", "series": ["Capture at the levels of F_O in Hf₀.₅Zr₀.₅O₂ in hafnia's polar orthorhombic form, with Hf and Zr in alternate (001) planes", "Capture at the (0/-1) level of F_O in Hf₀.₅Zr₀.₅O₂ in hafnia's polar orthorhombic form, with Hf and Zr in alternate (001) planes, alone and with a neighbouring defect", "Capture at the (0/-1) level of defects on a site of O in Hf₀.₅Zr₀.₅O₂ in hafnia's polar orthorhombic form, with Hf and Zr in alternate (001) planes", "Capture at the (0/-1) level of F on an anion's site, in several hosts"], "method": "Every value is calculated by DFT, and not measured, in our plane-wave PAW DFT code. Each is under its method's name: the screened hybrid HSE06; DD-r²SCAN, which is r²SCAN with a share of 1/ε∞ = 0.205 of unscreened exact exchange; the middle-range hybrid HISS; or plain r²SCAN, whose gap is too narrow. The cell has 144 sites, on r²SCAN's lattice, with one mean-value k-point and smooth cutoffs centred on 510 eV (HSE06 and HISS) and 570 eV (DD-r²SCAN and r²SCAN). Each charge's start came from a search of many sites, shapes and spins in r²SCAN and HSE06, on an earlier build. HSE06 relaxed those starts. To find two states that a downhill path joins, one charge's structure is then given the other charge and relaxed. Each method relaxed both states at those spins, and followed each along the line through the minima, with closed shells kept unpolarised. Lower electronic states were searched for at both minima's structures, and not at the other points. The points take a looser SCF tolerance than the default, which moved a test's energy by under 0.2 meV. Where the carrier leaves its orbital on the defect, the difference of the two curves is extended as a straight line. Levels have Kumagai and Oba's correction (Phys. Rev. B 89, 195205), and count from that method's own band edges. The ions beyond the cell are added, as a second vibration that a point charge displaces, to the relaxation energies, Huang–Rhys factors, light, barriers and cross-sections. Cross-sections follow Alkauskas, Yan and Van de Walle (Phys. Rev. B 90, 075202), on each method's anharmonic curves. All take HSE06's electron–phonon coupling with the bands within 26 meV of the edge, uncorrected for the cell's charge, and a point charge's Sommerfeld factor at HSE06's harmonic mean mass. That analysis is by our own code. There is no spin–orbit coupling, dispersion term, vibrational entropy or narrowing of the gap by vibrations.", "lab_check": {"result": "This kind missed most of the marks that were set before it was compared with measurements. Only its levels passed. The figures are HSE06's, mostly for Si, Ge and GaN, and no gate oxide or silicon nitride was checked.", "levels": "Passed in HSE06 and DD-r²SCAN, and missed in the other two. 55 of 57 were found, and missed by 0.13 eV on average (10% of the gap), and by up to 0.67. DD-r²SCAN's missed by 0.13, HISS's by 0.18 and r²SCAN's by 0.28. Differences within a host missed by 0.14 eV, which is 90% of their mean size, though those over 0.2 eV had the right sign in 93% of pairs. The only three in oxides (Ga₂O₃ and ZnO) were all about 0.4 eV too shallow (34 to 71% of their depth). HSE06's gaps of GaN and AlN are 8% too narrow, and the other hybrids' 5 to 16% too wide. Oxides' gaps may be further off.", "relaxation_energies": "Missed. 20 were too large by 0.17 eV on average (53% of the measured mean), as an offset and not a factor, and the other hybrids' were larger still. In GaN about 0.07 eV of that comes from how the measured ones are defined. Changes within a host were good to 28%, and those over 0.1 eV had the right sign in 96% of pairs. Ten phonon energies were 37% too low, largely as they leave out the ions beyond the cell.", "light": "Missed. All 16 energies were too low, by 0.45 eV on average (17%; DD-r²SCAN's missed by 12% and HISS's by 11%) and by up to 1.3 in ZnO, though changes over 0.2 eV within a host all had the right sign. Ten widths in GaN were within 11% on average, but their order was unreliable.", "cross_sections": "Missed badly. 30 of 44 got a value. The 16 that release under three times their relaxation energy were off by a median factor of 10, and by up to 10⁵. The other 14 were off by a median factor of about 6,000, and by up to 10¹⁰ or more, nearly all too low, as were all 7 at attractive centres.", "barriers": "Missed. The cross-sections' own had a value for only 11, which missed by 0.02 eV on average, or as much as their size. Of the 16 classical barriers on the curves, 8 were under 0.1 eV, and the rest were 0.12 to 2.3 eV. So a high barrier or a small cross-section here doesn't show that the real capture is slow."}, "known_error": "A random sample, of 69 levels of 25 defects, was repeated in HSE06 in a cell about twice as large, at one k-point. In gaps over 2 eV the levels moved by 0.3% of the gap on average, the relaxation energies by 1.5% of their mean and the barriers by 5% of theirs. In narrower gaps those were 1.3%, 7% and 27%, the last mostly in a few cases. Cross-sections typically moved under twofold, but at worst by over 10⁵ (in Ge). By the later, fuller set of those repeats, about one in nine distances between the minima, and one in seven Huang–Rhys factors, moved by 10% or more. Searching 26 crossings in all coordinates changed their barriers by about 20% of their mean, and lowered 5 by over 0.1 eV. In a small cell, VASP's HSE06 repeated 172 sums of the two relaxation energies to 0.3% of their mean in the wider gaps, and to 0.5% in the narrower. In one more it ended in another electronic state, and was 55% higher. A barrier that rests on an extended curve is rough. Searching 61 defects again, with three times the random moves, found a lower state at 7 of their 183 stable charges (4%).", "definitions": "Q is the mass-weighted distance along the straight line from the higher charge's minimum (x = 0) to the lower's (x = 1). A charge's relaxation energy is its energy at the other's structure above its own minimum. Its phonon energy is from the cell's curvature along Q about that minimum, and its Huang–Rhys factor counts the phonons in its relaxation. A barrier on the curves is the least classical energy at which the two states meet, with the carrier at its band's edge. Tunnelling or a crossing off the line can make a real activation energy far lower, and a repulsive centre's field adds to it. Marcus's is (released − λ)²/4λ, for the mean relaxation energy λ, where the two are within twofold. A capture is inverted if it releases more than the final charge's relaxation energy. Light's energies are vertical ones, between the level and that band's edge. They're given where they lie in the gap and both charges keep the carrier on the defect, and don't show that it glows. A width is at half height, for a Gaussian. It takes one vibration along the line for all those in the cell, and so is narrower than they would give wherever soft and stiff ones both take part. A cross-section is for direct capture by many phonons alone, into one final structure, and is the coefficient over √(3kT/m), with the density-of-states mass. It leaves out capture through excited or hydrogen-like states, other vibrations, Auger capture and light, so a real one can be far larger. The carrier is taken to be in its band, though many oxides trap holes by themselves. A host's atom between the sites, with an empty site beside it, has sometimes just swung aside by about 1 Å, with its bonds whole. A small v is a vacancy.", "notes_with_values_in_HSE06_unless_they_name_another_method": ["In this host HSE06 traps a hole with no defect, about 0.35 eV from its band's edge. So a defect binds one only by as much as its level is deeper than that.", "Some of these results are doubtful; see the notes after them."], "band_gap_eV": {"HSE06": 5.62, "DD-r²SCAN": 6.33, "HISS": 6.49, "r²SCAN": 4.47}, "level_above_valence_band_eV": {"HSE06": 5.33, "DD-r²SCAN": 5.81, "HISS": 6.2, "r²SCAN": 4.52}, "distance_between_the_minima_u½Å": {"HSE06": 4.4, "DD-r²SCAN": 4.72, "HISS": 4.71, "r²SCAN": 4.61}, "longest_move_of_an_atom_Å": {"HSE06": 0.46, "DD-r²SCAN": 0.48, "HISS": 0.48, "r²SCAN": 0.51}, "part_of_each_relaxation_energy_from_ions_beyond_the_cell_eV": 0.29, "states": [{"charge": 0, "net_spin_μB": 1, "structure_in_HSE06": "One F lies on a 3-fold site of O, with 2 Zr at 2.20 to 2.30 Å, 1 Hf at 2.23 Å and 7 O at 2.47 to 2.85 Å.", "relaxation_energy_eV": {"HSE06": 1.29, "DD-r²SCAN": 1.38, "HISS": 1.45, "r²SCAN": 1.18}, "phonon_energy_meV": {"HSE06": 23, "DD-r²SCAN": 24, "HISS": 25, "r²SCAN": 22}, "Huang_Rhys_factor": {"HSE06": 46.0, "DD-r²SCAN": 49.0, "HISS": 50.0, "r²SCAN": 44.0}}, {"charge": -1, "net_spin_μB": 0, "structure_in_HSE06": "One F lies on a 3-fold site of O, with 2 Zr at 2.22 to 2.24 Å, 1 Hf at 2.27 Å and 6 O at 2.44 to 2.85 Å. Of the host's other atoms, these have drawn together: Hf–O from 3.28 to 2.61 Å.", "relaxation_is_a_rough_one_from_an_extended_curve_in": "HISS and r²SCAN", "relaxation_energy_eV": {"HSE06": 0.76, "DD-r²SCAN": 0.87, "HISS": 1.12, "r²SCAN": 1.05}, "phonon_energy_meV": {"HSE06": 25, "DD-r²SCAN": 26, "HISS": 28, "r²SCAN": 24}, "Huang_Rhys_factor": {"HSE06": 23.0, "DD-r²SCAN": 26.0, "HISS": 33.0, "r²SCAN": 36.0}}], "electron_capture": {"reaction": "F_O(0) + e⁻ → F_O(-1)", "centre": "neutral", "energy_released_eV": {"HSE06": 0.29, "DD-r²SCAN": 0.52, "HISS": 0.3, "r²SCAN": -0.05}, "barrier_rests_on_an_extended_curve_in": "r²SCAN", "barrier_on_the_curves_eV": {"DD-r²SCAN": 0.09}, "Marcus's_barrier_eV": {"HSE06": 0.13, "DD-r²SCAN": 0.08, "HISS": 0.19, "r²SCAN": 0.31}, "absorbed_light_that_frees_the_carrier_eV": {"HSE06": 1.58, "DD-r²SCAN": 1.9, "HISS": 1.74, "r²SCAN": 1.13}, "direct_multiphonon_cross_section_at_300_K_cm²": {"HSE06": 1.5e-16, "DD-r²SCAN": 3.1e-15, "HISS": 1.1e-18, "r²SCAN": 6.6e-20}, "its_range_among_the_hybrids_in_decades": 3.4, "in_HSE06": {"coupling_eV_per_u½Å": 0.022, "coupling_taken_at": "F_O(-1)", "Sommerfeld_factor_at_300_K": 1.0, "coefficient_at_300_K_cm³_per_s": 1.3e-09, "cross_section_cm²": {"150 K": 4.9e-18, "450 K": 5.5e-16}, "its_activation_energy_near_300_K_eV": 0.1}}, "hole_capture": {"reaction": "F_O(-1) + h⁺ → F_O(0)", "centre": "attractive", "energy_released_eV": {"HSE06": 5.33, "DD-r²SCAN": 5.81, "HISS": 6.2, "r²SCAN": 4.52}, "barrier_on_the_curves_eV": {"HSE06": "over 2.5", "DD-r²SCAN": "over 2.5", "HISS": "over 2.5", "r²SCAN": "over 2.5"}, "Marcus's_barrier_eV": {"HSE06": "over 2.5", "DD-r²SCAN": "over 2.5", "HISS": "over 2.5", "r²SCAN": "over 2.5"}, "emitted_light_eV": {"HSE06": 4.04, "DD-r²SCAN": 4.43, "HISS": 4.75, "r²SCAN": 3.34}, "its_width_at_0_K_eV": {"HSE06": 0.49, "DD-r²SCAN": 0.49, "HISS": 0.51, "r²SCAN": 0.47}, "doubts_on_the_cross_section": "In HSE06 the capture releases over three times its relaxation energy, where one vibration gives far too little, and other routes usually take over. An attractive centre often captures much faster through its hydrogen-like states.", "direct_multiphonon_cross_section_at_300_K_cm²": {"HSE06": "under 1e-24", "DD-r²SCAN": "under 1e-24", "HISS": "under 1e-24", "r²SCAN": "under 1e-24"}, "in_HSE06": {"coupling_eV_per_u½Å": 0.014, "coupling_taken_at": "F_O(-1)", "Sommerfeld_factor_at_300_K": 9.0}}, "agreement_between_methods": {"the_level_lies": {"in the gap's upper half": "HSE06, DD-r²SCAN and HISS", "outside the gap": "r²SCAN"}, "the_lower_barrier_on_the_curves_is": {"the electron's": "HSE06, DD-r²SCAN, HISS and r²SCAN"}, "the_electron's_capture_is": {"not inverted": "HSE06, DD-r²SCAN, HISS and r²SCAN"}, "the_hole's_capture_is": {"inverted": "HSE06, DD-r²SCAN, HISS and r²SCAN"}, "range_of_λ_among_the_hybrids_as_percent_of_its_mean": 23}, "atoms_in_HSE06": {"orbital_that_takes_the_carrier": "By Löwdin's projections at x = 0.5 and one k-point, which can make like atoms differ, it has 35% on Zr1 (mostly d), 18% on Hf2 (mostly d) and 14% on Zr5 (mostly d), and 10% on the half of the atoms that is furthest from the defect.", "bonds_and_near_distances_that_change_most_Å_from_0_to_-1": ["Hf1–O2 3.176 → 2.614", "O4–Zr3 2.321 → 2.544", "Zr1–O5 2.393 → 2.575", "O8–Zr3 2.130 → 2.272", "Hf2–O9 2.136 → 2.224", "Zr4–O6 2.144 → 2.065"], "columns": "atom | place at x = 0, in Å from the defect's middle | move to x = 1, in Å | moments at x = 0 and 1, in μB | Bader charges likewise", "nearest_atoms": ["F1 | 0.00 0.00 0.00 | 0.08 -0.03 0.07 | 0.01 0.00 | -0.83 -0.83", "Zr1 | -0.98 -1.79 0.83 | -0.13 0.06 0.03 | 0.49 0.00 | 2.40 2.22", "Hf1 | -0.53 1.07 -1.89 | -0.07 -0.06 0.05 | 0.00 0.00 | 2.79 2.79", "Zr2 | 1.89 1.05 0.78 | 0.02 0.00 0.01 | 0.00 0.00 | 2.74 2.74", "O1 | 0.78 2.28 -0.55 | 0.03 -0.02 0.02 | 0.00 0.00 | -1.39 -1.38", "O2 | -2.57 -0.58 -0.10 | 0.28 0.21 -0.30 | 0.03 0.00 | -1.38 -1.40", "O3 | 2.62 -0.66 -0.01 | 0.02 0.00 0.00 | 0.00 0.00 | -1.36 -1.37", "O4 | -1.83 2.04 -0.55 | 0.06 0.10 -0.01 | 0.00 0.00 | -1.38 -1.36", "O5 | 0.74 -2.69 -0.56 | 0.03 -0.02 -0.04 | 0.01 0.00 | -1.39 -1.38", "O6 | -1.39 -0.64 -2.56 | 0.00 0.00 -0.15 | 0.00 0.00 | -1.38 -1.36", "Zr3 | -3.46 1.01 0.73 | 0.03 -0.19 0.11 | 0.02 0.00 | 2.73 2.61", "Zr4 | -0.82 -1.68 -4.36 | 0.01 -0.01 -0.05 | 0.00 0.00 | 2.74 2.73", "O7 | -4.04 -0.02 2.52 | -0.01 0.06 0.15 | 0.00 0.00 | -1.38 -1.39", "Hf2 | -3.12 -1.70 3.28 | 0.00 -0.01 -0.08 | 0.09 0.00 | 2.73 2.48", "O8 | -4.49 2.38 -0.54 | 0.03 -0.05 0.01 | 0.00 0.00 | -1.39 -1.40", "Zr5 | -3.46 -4.01 0.75 | -0.01 0.05 0.00 | 0.10 0.00 | 2.69 2.65", "O9 | -2.61 -0.68 5.08 | 0.00 0.00 0.01 | 0.00 0.00 | -1.37 -1.36"]}, "curves_in_HSE06": {"columns": "x | Q in u½Å | the cell's energy in eV above its own minimum, of F_O(0) | of F_O(-1). Brackets mark a point that the curve leaves out, as one charge's electrons are changing their state there or before it, and a dash one that wasn't obtained.", "points": ["-1.22 | -5.36 | 2.616 | –", "-0.91 | -4.01 | 1.407 | (1.800)", "-0.63 | -2.76 | 0.626 | (1.091)", "-0.36 | -1.59 | 0.191 | (0.699)", "0.00 | 0.00 | 0.000 | 0.471", "0.25 | 1.10 | 0.071 | 0.391", "0.50 | 2.20 | 0.260 | 0.240", "0.75 | 3.30 | 0.559 | 0.074", "1.00 | 4.40 | 1.002 | 0.000", "1.36 | 5.98 | 1.982 | 0.215", "1.59 | 6.98 | 2.872 | 0.626", "1.84 | 8.12 | 4.207 | 1.430", "2.10 | 9.23 | 5.921 | 2.645"]}, "host_crystal": {"primitive_cell_Å": ["0.0000 5.0511 0.0000", "-0.0077 0.0000 5.0781", "5.2654 0.0000 -0.0080"], "supercell_matrix": [[-2, 1, -1], [1, -2, -1], [-1, -2, 1]], "nearest_image_Å": 12.5, "means_over_directions_in_r²SCAN": {"optical_permittivity": 4.88, "static_permittivity": 23.6, "mean_longitudinal_optical_phonon_meV": 83}, "masses_of_one_band_and_valley_in_HSE06": {"electron": {"density_of_states": 1.8, "harmonic_mean": 1.8}, "hole": {"density_of_states": 2.5, "harmonic_mean": 1.7}}}, "notes_on_the_results": {"notes_with_values_in_HSE06_unless_they_name_another_method": ["At the other charge's structure F_O(-1) has a lower electronic state than the one whose values are given: by 0.18 eV in HSE06 (net spin 0 μB) and 0.29 eV in DD-r²SCAN (net spin 0 μB).", "In r²SCAN the level lies outside the gap, so one of the two charges would give up its carrier to a band.", "In r²SCAN the carrier changes its orbital on the defect between the minima. The curves keep to one orbital, so barriers beyond that change are less sure."]}, "run_times": ["HSE06 relaxation and search for lower electronic states in our DFT code, 3 runs (144 atoms): 33 to 51 s each on one H100.", "HSE06 in our DFT code: both charges' relaxations, the points of both curves, and the searches for lower electronic states (144 atoms): 279 s on one H100.", "HSE06 relaxation of the perfect supercell, and band edges in the primitive cell, in our DFT code (144 atoms): 24 s on one H200.", "HSE06 electron–phonon couplings with the band edges in our DFT code (144 atoms): 63 s on one H100.", "DD-r²SCAN in our DFT code: both charges' relaxations, the points of both curves, and the searches for lower electronic states (144 atoms): 374 s on one H100.", "DD-r²SCAN relaxation of the perfect supercell, and band edges in the primitive cell, in our DFT code (144 atoms): 31 s on one H200.", "HISS in our DFT code: both charges' relaxations, the points of both curves, and the searches for lower electronic states (144 atoms): 385 s on one H100.", "HISS relaxation of the perfect supercell, and band edges in the primitive cell, in our DFT code (144 atoms): 34 s on one H200.", "r²SCAN in our DFT code: both charges' relaxations, the points of both curves, and the searches for lower electronic states (144 atoms): 1,624 s on 32 vCPUs (AMD EPYC 9755).", "r²SCAN relaxation of the perfect supercell, and band edges in the primitive cell, in our DFT code (144 atoms): 30 s on 32 vCPUs (AMD EPYC)."]}